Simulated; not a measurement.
{"formula": "LiBi2Cl7", "space_group": "P-1", "property": "effective masses", "method": {"name": "r²SCAN+rVV10 without spin–orbit coupling or phonons, as the bare bands' conductivity masses, averaged over each edge's carriers at 300 K", "program": "The DFT code and BoltzTraP2 26.3.1", "known_error": "Without spin–orbit coupling, masses in compounds of Tl, Pb, Bi, Po or At can be far off, and in our tests on two lead chalcogenides were about four times the measured ones or more."}, "notes": ["A carrier's mass is the harmonic mean over directions.", "The distance to the next band is the least at one k-point, among the states within 0.1 eV of the edge.", "Spin–orbit coupling on its heavy atoms can change the masses markedly.", "Coordinates of k are in the reciprocal axes of the conventional cell.", "The remaining notes are on the crystal's structure and ground state.", "Without spin–orbit coupling, the gap in r²SCAN+rVV10 of a compound of Pb, Bi or Po can be far wider than the real one, as it is in PbTe and Bi₂Te₃.", "With spin–orbit coupling a gap in r²SCAN+rVV10 is usually too narrow, so it needn't be nearer the real one than the gap without."], "caution": "Some of these results are doubtful; see the notes after them.", "structure": {"cell": {"a": 7.081, "b": 8.301, "c": 10.635, "alpha": 74.56, "beta": 71.06, "gamma": 74.08}, "sites": [["Li", "2i", 0.1777, 0.39, 0.3838], ["Bi", "2i", 0.0851, 0.2523, 0.9614], ["Bi", "2i", 0.1925, 0.8736, 0.3281], ["Cl", "2i", 0.1227, 0.9676, 0.8385], ["Cl", "2i", 0.1824, 0.5929, 0.5212], ["Cl", "2i", 0.1957, 0.5623, 0.8681], ["Cl", "2i", 0.2177, 0.6231, 0.1845], ["Cl", "2i", 0.2288, 0.0719, 0.4817], ["Cl", "2i", 0.338, 0.1542, 0.1174], ["Cl", "2i", 0.4235, 0.2389, 0.7075]], "relaxed_in": "r²SCAN+rVV10", "starting_structure": "a calculated one from the Open Quantum Materials Database"}, "values": {"electron_mass_mₑ": 0.95, "electron_masses_by_direction_mₑ": {"at 18° from [10−1]": 0.56, "at 16° from b": 1.1, "at 18° from [101]": 2.1}, "electron_density_of_states_mass_mₑ": 1.0, "effective_density_of_conduction_states_at_300_K_per_cm3": 2.7e+19, "conduction_bottom_at": "zone-boundary point k = (0.5, 0, 0)", "distance_to_the_next_conduction_band_eV": 0.41, "hole_mass_mₑ": 2.0, "hole_masses_by_direction_mₑ": {"at 3° from b": 0.8, "at 3° from the normal to the ab plane": 5.2, "at 17° from a": 12}, "hole_density_of_states_mass_mₑ": 3.4, "effective_density_of_valence_states_at_300_K_per_cm3": 1.6e+20, "valence_top_at": "near k = (0.14, 0.5, 0.54)", "distance_to_the_next_valence_band_eV": 0.03}, "ground_state": {"method": "r²SCAN+rVV10", "program": "dft", "energy_above_hull_meV_per_atom": 46, "magnetic_order": "none"}, "notes_on_the_results": {"notes": ["HSE06 puts the valence top at zone-boundary point k = (0, 0.5, 0.5), so the holes' masses may differ from these."]}, "run_times": {"this_property": ["r²SCAN+rVV10 single point with band energies, 5 runs (20 atoms, 18 k-points): from 13 s (bands at 51 k-points) to 51 s (bands at 320 k-points) on 16 vCPUs, summing to 2.8 min.", "BoltzTraP2, band interpolation and Boltzmann transport (20 atoms, 7 bands, 563 irreducible k-points): 8 s on 4 vCPUs (AMD EPYC).", "Together these used 46 vCPU-minutes."]}}